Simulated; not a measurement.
{"property": "adsorption energy", "adsorbate": "HCOOH", "adsorbate_name": "formic acid", "adsorbate_formula": "CH2O2", "surface": "a free monolayer of h-BN", "series": ["Adsorption of HCOOH on layered materials, changing the material"], "definition": "The energy of the slab with one adsorbate, less those of the relaxed clean slab and the free adsorbate, so that a negative one means binding. It has no zero-point, thermal or spin–orbit term.", "method": "Plane-wave PAW DFT, with a dipole correction and Gaussian smearing of 0.01 eV, extrapolated to none. r²SCAN+rVV10 relaxed the slabs at a cutoff of 570 eV with the Γ point. rev-vdW-DF2, RPBE-D3, HSE06-D3 and ωB97M-V are self-consistent single points on those structures, at 510 eV (570 for ωB97M-V). D3 is the dftd3 library's, with zero damping for RPBE and Becke–Johnson damping for HSE06. The free adsorbate is in a box, at Γ. The DFT code's cutoffs are the middle of a smooth edge, and its single points have its search for lower electronic states. The slab's runs have no spin, and that with the adsorbate was tested for a magnetic state.", "slab": "The sheet has the bulk crystal's lattice, and one atom is held so that it can't drift. Its cell has 25 B and 25 N, and one adsorbate on one side, which is 0.74 per nm².", "search": "The learned potential PET-MAD with D3 proposed poses from 80 starts and 48 further moves. DFT took a few steps in 10 trials, and went on to relax 4. The search was for the whole molecule, and didn't look for its reactions, whose products may lie much lower. Starts were put in contact, so a barrier may lie between the gas and a structure here.", "known_errors": "Against 9 measured energies of hydrocarbons, N₂ and CO on graphite or graphene, r²SCAN+rVV10 passed our check. It missed them by 0.01 eV on average (3% of their mean), and changes between like cases by 0.02 eV (7%). The other methods' errors in the energies were 6% in rev-vdW-DF2 and 6% in RPBE-D3. No other layered crystal was checked, so this case counts as unchecked. In 76 adsorptions of molecules on silicon and, less often, its oxide and nitride, mostly weak ones, the mean differences from our values corrected to CCSD(T) were 8% (0.05 eV) for r²SCAN+rVV10, 10% for rev-vdW-DF2, 12% for ωB97M-V, 15% for RPBE-D3 and 17% for HSE06-D3. In 70 random cases, two searches that were at least as thorough as this one differed by over 0.05 eV in five (by up to 1.2 eV, or about 50%), and in a sixth only one of them found a minimum with the molecule whole. So a lower structure is missed in a few per cent or more. In 25 cases, 1.3 to 2 times the area moved the energy by 0.02 eV on average (1%), and 0.19 at most. In 27 cases on nine crystalline faces, a slab half as thick again moved it by 0.01 eV on average (1%) and 0.08 at most, but on rutile TiO₂(110) the thickness moved it by up to 0.3 eV (12%).", "adsorption_energy_eV": {"r²SCAN+rVV10": -0.28, "rev-vdW-DF2": -0.25, "RPBE-D3": -0.25, "HSE06-D3": -0.26, "ωB97M-V": -0.28}, "agreement": "The 5 functionals agree on the sign. They span 0.03 eV, or 11% of r²SCAN+rVV10's value.", "in_r²SCAN+rVV10": {"geometry": {"about": "A bond here is a distance within 0.4 Å of the sum of two covalent radii, or 0.3 Å with H.", "binding": "No atom of it is within bonding distance of the surface. It donates 1 hydrogen bond.", "hydrogen_bonds_ang": [{"adsorbate O–H···N": 2.09}], "height_of_its_lowest_O_over_the_outermost_B_and_N_ang": 2.97, "its_most_changed_bonds_free_and_adsorbed_ang": {"O–H": [[0.97, 0.98]], "C–O": [[1.343, 1.336], [1.197, 1.201]], "C–H": [[1.098, 1.099]]}, "largest_move_in_the_slab_but_for_H_ang": {"N": 0.06}, "shortest_distance_to_its_periodic_images_ang": 10.6}, "parts_of_the_energy_eV": {"straining_the_slab": 0.02, "straining_the_adsorbate": 0.01, "joining_the_two_in_those_shapes": -0.31}, "rVV10's_term_within_the_whole_eV": -0.12, "bader_charges_e": {"net_on_the_adsorbate's_atoms": -0.03, "at_its_closest_bonds_before_and_after": {"adsorbate H (which had bonds to 1 O)": [0.59, 0.6], "surface N (which had bonds to 3 B)": [-2.31, -2.31]}}, "dipole_of_the_free_adsorbate_debye": 1.55, "shift_of_the_vacuum_level_on_adsorption_eV": 0.03, "vibrations": {"about": "Harmonic and unscaled. The slab is fixed. Modes against the surface are rough, and those under 100 cm⁻¹ aren't listed.", "free_per_cm": [3706, 3030, 1809, 1400, 1300, 1117, 1044, 693, 631], "adsorbed_per_cm": [3479, 3022, 1786, 1408, 1333, 1147, 1049, 798, 656, 154, 115], "change_of_zero_point_energy_on_adsorption_eV": 0.02}, "structure": {"about": "In Å, from the slab's nearest atom, with z along the outward normal.", "cell_ang": [[12.503, 0.0, 0.0], [-6.251, 10.828, 0.0], [0.0, 0.0, 17.0]], "adsorbate": ["O -0.01 -0.02 3.07", "C 1.07 -0.63 3.56", "O 1.95 -1.12 2.91", "H 0.04 -0.04 2.09", "H 1.03 -0.62 4.66"], "nearest_atoms_of_the_slab": ["N 0.00 0.00 0.00", "B 0.00 -1.45 -0.06", "B 1.26 0.73 -0.06", "B -1.26 0.73 -0.04", "B 2.50 -1.44 -0.07", "N 2.50 0.00 -0.10", "N 1.25 -2.17 -0.09", "N -1.25 -2.17 -0.06", "N 1.25 2.17 -0.06", "N -2.50 0.00 -0.04", "N -1.25 2.17 -0.04", "B -2.50 -1.44 -0.05", "B 0.00 2.89 -0.05", "N 3.75 -2.16 -0.07"]}}, "orbital_levels_from_the_vacuum_eV": {"about": "A thin slab's edges differ from a thick crystal's, and may be those of either face. An empty level within 1.2 eV of the vacuum is left out.", "r²SCAN+rVV10": {"clean_slab_over_the_whole_zone": {"highest_filled": -6.03}, "free_adsorbate": {"highest_filled": -7.23}, "clean_slab_on_the_mesh": {"highest_filled": -6.44}, "with_the_adsorbate_on_the_mesh": {"highest_filled": -6.44, "shares_of_those_on_the_adsorbate": [0.0]}}, "HSE06": {"clean_slab_over_the_whole_zone": {"highest_filled": -6.57}, "free_adsorbate": {"highest_filled": -8.21}, "clean_slab_on_the_mesh": {"highest_filled": -7.0}, "with_the_adsorbate_on_the_mesh": {"highest_filled": -7.0, "shares_of_those_on_the_adsorbate": [0.0]}}}, "runs_below": "They are those on the slab with its adsorbate, and any that ran out of memory. The references' had like inputs, and are left out with their warnings. The first steps were stopped after six on purpose, which the DFT code can call a failure.", "run_times": ["search for poses with the learned potential PET-MAD-S 1.6.0 and D3 (55 atoms): 938 s on 16 vCPUs (AMD EPYC).", "r²SCAN+rVV10 first steps from several poses in the DFT code, 3 runs (55 atoms): 166 to 319 s each on 8 vCPUs (Intel Xeon).", "r²SCAN+rVV10 relaxation, 4 runs (55 atoms): 49 to 449 s each on 8 vCPUs (Intel Xeon).", "r²SCAN+rVV10 forces at displaced structures, for vibrations, in the DFT code (55 atoms): 532 s on 8 vCPUs (Intel Xeon).", "r²SCAN+rVV10 single point, 2 runs (55 atoms): 61 to 115 s each on 8 vCPUs (AMD EPYC, Intel Xeon).", "rev-vdW-DF2 and RPBE single points (55 atoms): 22 s on 8 vCPUs (Intel Xeon).", "HSE06 single point (55 atoms): 134 s on 8 vCPUs (Intel Xeon).", "ωB97M-V single point (55 atoms): 284 s on 8 vCPUs (AMD EPYC)."]}